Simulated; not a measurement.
{"formula": "La3GaSi3", "space_group": "Imm2", "property": "electron–phonon coupling and superconductivity", "method": {"name": "An attempt at harmonic phonons and their coupling to the electrons by linear response in r²SCAN, without spin–orbit coupling, and then at the isotropic Eliashberg equations, with an assumed μ* of 0.13, the conventional value (arXiv:cond-mat/9604124), which we take at the phonons' root mean square energy", "program": "dft", "known_error": "In our tests on 39 superconductors it gave 0.3 to 5.5 times the measured transition temperature, and typically 1.3 times, on 20 its λ was typically 1.5 times the value inferred from experiment, and a few metals that hardly superconduct, or don't, got transitions of up to 12 K."}, "notes": ["The DFT code relaxed the crystal again in r²SCAN, where its volume is the same. Linear response gave its harmonic phonons and their coupling to the electrons, on a mesh that stands for a supercell 12 Å wide. The electrons' smearing of 0.4 eV, with which the phonons were calculated, can hide a weak charge-density wave. For the sums over the Fermi surface, the phonons and their coupling were interpolated onto a much denser mesh.", "The remaining notes are on the crystal's structure and ground state.", "r²SCAN can give a metal moments that are too large, or that the real one lacks, and can choose the wrong order."], "caution": "Some of these results are doubtful; see the notes after them.", "structure": {"cell": {"a": 4.059, "b": 4.54, "c": 18.639}, "sites": [["La", "2a", 0, 0, 0], ["La", "2a", 0, 0, 0.3698], ["La", "2b", 0, 0.5, 0.6822], ["Ga", "2b", 0, 0.5, 0.2491], ["Si", "2a", 0, 0, 0.5466], ["Si", "2a", 0, 0, 0.8231], ["Si", "2b", 0, 0.5, 0.1185]], "relaxed_in": "r²SCAN", "starting_structure": "a calculated one from the Alexandria database"}, "values": {"electron_phonon_coupling_lambda": null, "superconducting_temperature_K": null}, "ground_state": {"method": "r²SCAN", "program": "dft", "energy_above_hull_meV_per_atom": 7, "magnetic_order": "ferromagnetic", "kind_of_order_is_decided_in_this_method": false}, "notes_on_the_results": {"notes": ["No value is given. The ground state has moments, which a run in PBEsol didn't keep, and this calculation is of the crystal without them.", "The run's numbers follow all the same. They may be far off.", "Coupling: λ = 0.64, with 0.95 states per eV per atom at r²SCAN's Fermi level. The density of states is averaged over much less than 0.1 eV, and a mean over that range differs from it. The phonons that couple have a logarithmic mean of 14.7 meV and a root mean square of 18.7 meV, so λ⟨ω²⟩ = 224 meV². That product goes inversely as the mass of the atoms that move, so it weighs light atoms most, and compares the strength of scattering only between crystals of like masses. The highest phonon is 44.6 meV.", "Phonons under 12.8 meV give half of λ. By wavevector, the 43% of the zone that couples most strongly gives half. The three lowest of the 21 branches give 28%. By the atoms that move, La gives 0.36, Ga gives 0.09 and Si gives 0.19.", "Transition: the isotropic Eliashberg equations give 3.2 K with an assumed repulsion of μ* = 0.13 at the phonons' root mean square energy, 4.5 K with 0.10 and 2.1 K with 0.16. McMillan's formula gives 3.5 K, and Allen and Dynes's 3.6 K.", "The anisotropic equations, which let the gap vary over the Fermi surface as it can in a clean crystal, and follow the density of states away from the Fermi level, give 3.7 K. At a quarter of that temperature, the middle 90% of the states at the Fermi level have gaps of 0.41 to 0.68 meV, a spread of 50% of their mean.", "The coupling makes the electrons 1 + λ = 1.64 times as heavy, and with that their heat capacity over the temperature is γ = 25.72 mJ/(mol K²) per formula unit. The bands alone give a plasma energy of E = 2.9 eV and a Fermi speed of v = 0.29 × 10⁶ m/s, in the mean over directions. Without defects, the London penetration depth is then ħc√(1 + λ)/E = 87 nm. Mitrović's fit gives a superconducting gap of Δ = 0.49 meV for the isotropic transition, and so a coherence length of ħv/(πΔ(1 + λ)) = 75.1 nm.", "With an eighth of the points on the mesh for the Fermi surface, λ comes out within 1%, and the transition within 0.1 K. The density of states on the mesh for the Fermi surface is 10% below the converged one, so λ is probably about as much too low. The figure that is given for the states at the Fermi level is the converged one, and not the mesh's. There were 2 runs, in which the phonons' mesh, the k-points and the Fermi surface's mesh stood for supercells of the following widths. At 12, 36 and 97 Å, the Fermi surface wasn't well resolved, and λ was 0.64. The run at 12, 36 and 146 Å gave this result. The phonons' own mesh wasn't refined. The phonons were calculated directly at none of the wavevectors that would double the primitive cell, so an instability there could be missed.", "The Fermi level lies on a narrow peak, where the density of states is 37% above its mean over about 0.2 eV either way. The smeared phonons don't feel that peak, and scattering would wash it out, so λ may be too high. Spin fluctuations are left out, and if they are strong here they would lower the transition, or remove it.", "The remaining notes are on the crystal's structure and ground state.", "The magnetic order is undecided, since the lowest states are too close to rank with confidence."]}, "run_times": {"this_property": ["r²SCAN single point, 2 runs (7 atoms): 4 s (64 k-points) and 14 s (512 k-points) on 4 vCPUs (AMD EPYC).", "r²SCAN relaxation (7 atoms, 243 k-points, 5 steps): 10 s on 16 vCPUs (Intel Xeon).", "r²SCAN DFPT electron–phonon coupling with its ground state, Boltzmann resistivity and Eliashberg equations, 2 runs (7 atoms, 243 k-points, 9-point q-mesh): 22 min (4,608-point fine k- and q-mesh) and 32 min (15,552-point fine k- and q-mesh) on 60 vCPUs (AMD EPYC).", "Together these used 53 vCPU-hours."]}}